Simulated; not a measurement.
{"formula": "Cu3Rh3S8", "space_group": "R-3m", "property": "optical response and colour of a metal", "method": {"name": "r²SCAN", "program": "dft", "known_error": "In our tests on 21 metals, its reflectance near 633 nm missed the measured one by 4 percentage points in the median, but by 19 to 28 in copper, TiN and AuAl₂, and in an earlier test by 38 in VN."}, "notes": ["The spectrum is that of independent particles, without local fields or spin–orbit coupling. The free electrons' damping isn't calculated, but taken as 0.1 eV. The transitions between bands are smeared by 0.1 eV, and their lifetimes, which would smooth peaks and dips, are left out.", "A reflectance is a flat surface's at normal incidence, and the colour is that of its mirror reflection in daylight. They and ε are means over polarisations. The film is free-standing and has that mean ε, and the sunlight is AM1.5G. The sphere is far smaller than the wavelength, and a value for a range is a mean over photon energy.", "r²SCAN puts the filled d bands of Cu too high, so any transitions from them begin too low, in a true metal by some tenths of an eV.", "The lowest plasmon is taken as the first energy at which ε₁ rises through zero with an ε₂ under 2, or under 5 if that zero is sharp. The strongest peak of energy loss can lie far higher. Over 8 eV ε₁ often grazes zero, so the plasmon can be many eV wide, and another zero could have counted. Its energy hasn't been tested against measurement."], "structure": {"cell": {"a": 6.942, "c": 16.889}, "sites": [["Cu", "3a", 0, 0, 0], ["Cu", "6c", 0, 0, 0.3764], ["Rh", "9d", 0.5, 0, 0.5], ["S", "6c", 0, 0, 0.2407], ["S", "18h", 0.1551, 0.8449, 0.0866]], "relaxed_in": "r²SCAN", "starting_structure": "a calculated one from the Alexandria database"}, "values": {"unscreened_plasma_energy_of_free_electrons_eV": 1.68, "least_unscreened_plasma_energy_over_polarisations_eV": 1.26, "polarisation_of_plasmon_and_onset": "across c", "lowest_plasmon_eV": 21.09, "interband_onset_eV": null, "reflectance_percent": {"450 nm": 48, "550 nm": 40, "633 nm": 38, "650 nm": 38}, "permittivity_at_633_nm": {"ε1": 7.9, "ε2": 11}, "interband_ε2": {"0.5 eV": 42, "0.75 eV": 18, "1 eV": 7.5, "1.25 eV": 10, "1.5 eV": 11, "2 eV": 11, "3 eV": 13, "5 eV": 3.9}, "colour_CIELAB": {"L*": 70, "a*": 1, "b*": -8, "C*": 8}, "sunlight_absorbed_by_an_opaque_piece_percent": 58, "daylight_through_a_10_nm_film_percent": 35, "width_of_hyperbolic_range_eV": 0.0, "absorption_of_a_small_sphere_in_water_um2_per_um3": {"400 to 700 nm": 13, "700 to 1350 nm": 6.6}, "mean_interband_ε2_from_800_to_2500_nm": 15}, "ground_state": {"method": "r²SCAN", "program": "dft", "energy_above_hull_meV_per_atom": 37, "magnetic_order": "none"}, "notes_on_the_results": {"notes": ["The free electrons' plasma energy is 1.68 eV (1.9 across c and 1.3 along c). The plasmon is given for light polarised across c, where the crystal conducts best. That polarisation's ε₁ first rises through zero at 0.95 eV, but with an ε₂ of 9.4 that is too damped to count as a plasmon. The lowest zero that is sharp, or has little loss, is the plasmon at 21.09 eV.", "Up to 8 eV, the mean ε₂ of the transitions between bands has local peaks of 18 at 2.7 eV and 5.8 at 6.3 eV. For light polarised across c, the ε₂ of the transitions between bands is already over 1 at 0.3 eV, the lowest energy that is looked at, so no onset is given. A clear window, in which it stays under 1 just above the plasmon, is looked for only where the plasmon lies under 5 eV.", "At 633 nm, depending on the polarisation, it reflects 35% across c and 43% along c, a contrast of 8 points.", "Between 0.5 and 5 eV, a small sphere of it in water absorbs with its most prominent peak at 4.88 eV, where its cross-section for each volume is 73 μm² per μm³ and ε is −0.78 + 4.6i for the polarisation that absorbs most. The sphere's plasmon needs ε₁ near −3.5 and a small ε₂.", "From 4.14 eV to 5.03 eV, ε₁ is negative for one polarisation and positive for another, and that is the widest of several such stretches. But to count as hyperbolic it has to be larger in size than ε₂ in both, and no such range is 0.05 eV wide. Within that stretch it comes nearest at 4.80 eV, where ε is −0.95 + 5.1i across c and 1.0 + 4.2i along c."]}, "run_times": {"this_property": ["r²SCAN single point with independent-particle optics (14 atoms, 7×7×7 k-mesh, 164 bands, k·p interpolation between the k-points): 2.6 min on 4 vCPUs (Intel Xeon)."]}}